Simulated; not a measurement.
{"formula": "Na2AuInCl6", "space_group": "P1", "property": "orbital make-up of the electronic states", "method": {"name": "r²SCAN+rVV10, with Löwdin's projections of the states", "program": "our DFT code", "known_error": "In our tests on 61 crystals, our DFT code and VASP agreed within 0.05 eV on a centre and 1 point on a share nine times in ten, but another choice of orbitals often changes a share by 10 to 60% of itself, and typically moves a centre by 0.1 eV, or by 0.3 for an early metal's d and 0.7 for a metal's p."}, "notes": ["Our DFT code projects the states on free atoms' orbitals, made orthogonal by Löwdin's method, and our own script averages over energy, so counts and shares are approximate.", "A shell's centre is the mean energy of the middle 80% of its filled states, over all its element's atoms, and its marks are the means around their 10% and 90% points. Its count includes its share of the bonds, so a formally empty shell has one too.", "Energies are from the valence-band top, and states are counted down to −12 eV, or −17 for In 5s, In 5p and Cl 3p. A shell may have gaps between its marks, so its centre is a mean and needn't be a level. Weight in a distant band can pull a mark far out, and the centre too.", "The shares of the highest filled and the lowest empty state are means over any states that are degenerate with them. Those within 0.3 eV can differ, since a flatter band nearby can outweigh that state.", "The rest of the states lies in shells that aren't named, such as most elements' outer s, or in no orbital, as between the atoms. Most metals' empty p shells aren't projected on, so their neighbours' counts and shares take in part of that weight.", "These states are calculated without spin–orbit coupling, which would split Au 5d and In 5p.", "The remaining notes are on the crystal's structure and ground state.", "In our tests on compounds of Rh, Ir, Pd, Pt or Au with oxygen or a halogen, the gap in r²SCAN+rVV10 was typically 30 to 50% narrower than HSE06's, which may itself be too wide.", "With spin–orbit coupling a gap in r²SCAN+rVV10 is usually too narrow, so it needn't be nearer the real one than the gap without."], "structure": {"cell": {"a": 6.781, "b": 6.819, "c": 7.129, "alpha": 62.49, "beta": 64.99, "gamma": 62.42}, "sites": [["Na", "1a", 0, 0, 0], ["Na", "1a", 0.4334, 0.4871, 0.5764], ["Au", "1a", 0.2255, 0.1292, 0.2376], ["In", "1a", 0.6543, 0.6795, 0.9495], ["Cl", "1a", 0.0206, 0.7637, 0.763], ["Cl", "1a", 0.2999, 0.5835, 0.2138], ["Cl", "1a", 0.4186, 0.0441, 0.7255], ["Cl", "1a", 0.5994, 0.8823, 0.2282], ["Cl", "1a", 0.7608, 0.4209, 0.7444], ["Cl", "1a", 0.8403, 0.2988, 0.2575]], "relaxed_in": "r²SCAN+rVV10", "starting_structure": "a calculated one from the Alexandria database"}, "values": {"filled_shells": {"Au 5d": {"electrons_per_atom": 9.6, "centre_eV": -1.55, "lower_mark_eV": -4.0, "upper_mark_eV": -0.5}, "In 5s": {"electrons_per_atom": 0.8, "centre_eV": -6.68, "lower_mark_eV": -14.9, "upper_mark_eV": -4.4}, "In 5p": {"electrons_per_atom": 1.4, "centre_eV": null, "lower_mark_eV": null, "upper_mark_eV": -2.5}, "Cl 3p": {"electrons_per_atom": 5.5, "centre_eV": -2.31, "lower_mark_eV": -4.3, "upper_mark_eV": -1.0}}, "shares_within_0.3_eV_of_the_valence_band_top_percent": {"Au 5d": 42, "Cl 3p": 41, "the rest": 17}, "shares_within_0.3_eV_of_the_conduction_band_bottom_percent": {"In 5s": 37, "Cl 3p": 29, "Au 5d": 4, "In 5p": 1, "the rest": 29}, "shares_of_the_highest_filled_state_percent": {"Cl 3p": 43, "Au 5d": 41, "the rest": 16}, "shares_of_the_lowest_empty_state_percent": {"In 5s": 33, "Cl 3p": 25, "Au 5d": 6, "In 5p": 1, "the rest": 36}}, "ground_state": {"method": "r²SCAN+rVV10", "program": "our DFT code", "energy_above_hull_meV_per_atom": 53, "magnetic_order": "none"}, "notes_on_the_results": {"notes": ["Part of In 5p lies far down, among the s bands, which pull its lower mark down to −14.9 eV, and can pull its centre too, which comes out at −7.66 eV, so neither is given as a value."]}, "run_times": {"this_property": ["Our DFT code, r²SCAN+rVV10 single point with density of states (10 atoms, 100 k-points, 900-point k-mesh for the density of states): 68 s on 16 vCPUs (Intel Xeon)."]}}